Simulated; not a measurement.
{"material": "amorphous Zr₀.₈Al₀.₂O₁.₃₈N₀.₃₅ on Ge", "family": "amorphous insulators on silicon, germanium and other cubic channels", "design": {"channel": "Ge", "host": "Zr", "guest": "Al", "share": 0.2, "nitrogen": 0.2}, "what": "one cell of amorphous Zr₀.₈Al₀.₂O₁.₃₈N₀.₃₅", "formula": "Al8Zr32N14O55", "method": "Quenched from the melt with the learned potential PET-MAD, which also gave the vibrations, and relaxed with its cell in r²SCAN (our DFT code). The gap with vibrations is from one snapshot, so its difference from the gap at rest is noisy. A gap is at Γ. It passes over one filled level for every 20 anions, and up to as many empty ones that are spread over fewer than ten atoms. The optical permittivity is from r²SCAN in VASP.", "check_against_measurements": {"summary": "This method failed its check, against internal photoemission from one group on 12 channels and photoemission from seven groups on silicon. Between channels, a change in the insulator's conduction edge over the channel's valence edge was 0.68 eV off (root mean square), where 0.5 was allowed and predicting no change gives 0.70. A change of insulator was 0.69 eV off for electrons, against 0.64, and 0.87 for holes, against 0.92. Without silica, both were about twice as far off as predicting no change. Against internal photoemission, the conduction edges of insulators other than silica lay 0.5 eV too low on silicon, on average, and 0.5 eV too high on germanium. Barriers for holes were 0.7 eV too high on average, and Al₂O₃'s and HfO₂'s on silicon 0.9 to 2.3 eV too high. Nine of the alloy channels weren't compared, SiGe among them. The channel's gap, which the barrier for electrons subtracts, is unchecked, as are the density, the permittivity and the bonds.", "properties": {}}, "caveats": ["By our own rule, a cell is partly crystallised if its cations' strongest Bragg peak is over half a perfect crystal's. Glassy ones have 0.15 to 0.4 of it, and some lie between.", "The hybrid's gaps of these glasses can miss those of real films by about 2 eV either way. Silica's is 9.9 eV against a measured 8.9 (Afanas'ev and Stesmans, 2000)."], "quench_ps": 13.8, "partly_crystallised": false, "density_g_cm3": 4.866, "optical_permittivity_zz": 4.75, "gap_ev": {"r2scan": 3.238, "hse06": 4.121, "dielectric_dependent_pbe0": 4.548, "dielectric_dependent_pbe0_with_vibrations": 4.56}, "cations": {"Al": {"anions_around": 4.25, "median_bond_angstrom": 1.81}, "Zr": {"anions_around": 6.125, "median_bond_angstrom": 2.137}}, "largest_force_left_ev_angstrom": 0.054, "structure_from_learned_potential": {"lattice_angstrom": [[11.274, 0.0, 0.0], [0.0, 11.274, 0.0], [0.0, 0.0, 11.274]], "sites_fractional": [["Al", 0.012, 0.9564, 0.0224], ["N", 0.8221, 0.1733, 0.4511], ["N", 0.9249, 0.6078, 0.0127], ["Zr", 0.5089, 0.4675, 0.9944], ["O", 0.8592, 0.2301, 0.2007], ["N", 0.9571, 0.7195, 0.7559], ["O", 0.2902, 0.9413, 0.2792], ["O", 0.6547, 0.717, 0.6647], ["O", 0.0234, 0.2636, 0.9229], ["O", 0.4037, 0.0946, 0.6829], ["Zr", 0.8929, 0.012, 0.4008], ["O", 0.881, 0.6152, 0.2839], ["O", 0.2075, 0.6492, 0.6996], ["N", 0.7307, 0.2793, 0.6445], ["O", 0.0485, 0.2863, 0.5074], ["Al", 0.4773, 0.105, 0.5436], ["Zr", 0.7446, 0.6642, 0.0369], ["O", 0.2912, 0.389, 0.704], ["Al", 0.6716, 0.9349, 0.1841], ["Zr", 0.2509, 0.3866, 0.1011], ["O", 0.4502, 0.9887, 0.4461], ["Al", 0.9827, 0.7362, 0.9152], ["Zr", 0.1894, 0.3515, 0.3997], ["Zr", 0.5317, 0.693, 0.8002], ["Zr", 0.2589, 0.713, 0.0696], ["O", 0.4965, 0.2515, 0.4848], ["O", 0.1285, 0.8015, 0.9514], ["O", 0.7481, 0.15, 0.8387], ["Zr", 0.2707, 0.6298, 0.3496], ["Zr", 0.7594, 0.9955, 0.9222], ["O", 0.404, 0.6168, 0.9165], ["O", 0.5708, 0.9929, 0.8798], ["O", 0.522, 0.9, 0.1765], ["Zr", 0.24, 0.9366, 0.8499], ["Zr", 0.2582, 0.5133, 0.8457], ["O", 0.9451, 0.8488, 0.3197], ["Zr", 0.9524, 0.435, 0.9355], ["O", 0.1888, 0.1715, 0.7454], ["N", 0.1913, 0.5518, 0.0187], ["N", 0.826, 0.4107, 0.4596], ["Zr", 0.4361, 0.4167, 0.5964], ["Al", 0.0509, 0.603, 0.6985], ["O", 0.4042, 0.1161, 0.1403], ["O", 0.0882, 0.2293, 0.2815], ["Al", 0.506, 0.9819, 0.7355], ["Zr", 0.3518, 0.2387, 0.8027], ["Zr", 0.7873, 0.0871, 0.6494], ["Zr", 0.9084, 0.346, 0.6267], ["O", 0.6165, 0.5067, 0.8536], ["Zr", 0.4474, 0.8566, 0.3362], ["N", 0.9609, 0.1611, 0.682], ["O", 0.3139, 0.2842, 0.2772], ["Zr", 0.825, 0.7877, 0.6549], ["Zr", 0.5804, 0.6444, 0.5126], ["Zr", 0.0138, 0.1975, 0.0986], ["O", 0.3413, 0.0748, 0.9043], ["Zr", 0.6884, 0.3311, 0.8205], ["O", 0.1966, 0.2148, 0.0775], ["O", 0.0789, 0.0152, 0.4338], ["O", 0.4647, 0.5834, 0.658], ["O", 0.5075, 0.3116, 0.738], ["O", 0.9914, 0.528, 0.5779], ["N", 0.8481, 0.9303, 0.5443], ["O", 0.622, 0.2972, 0.2636], ["O", 0.0841, 0.0207, 0.8935], ["N", 0.1376, 0.7143, 0.2094], ["O", 0.8505, 0.4196, 0.7836], ["N", 0.0872, 0.0108, 0.1603], ["O", 0.7975, 0.3458, 0.9951], ["O", 0.8981, 0.0754, 0.0188], ["O", 0.6554, 0.755, 0.9157], ["Zr", 0.6833, 0.3022, 0.4734], ["N", 0.5723, 0.4726, 0.4591], ["O", 0.6351, 0.5476, 0.0978], ["Zr", 0.6995, 0.2444, 0.11], ["Zr", 0.9284, 0.2957, 0.355], ["O", 0.6055, 0.0404, 0.6225], ["O", 0.786, 0.931, 0.7622], ["O", 0.8054, 0.6693, 0.4949], ["O", 0.7396, 0.7952, 0.1564], ["O", 0.19, 0.7629, 0.4464], ["O", 0.345, 0.8637, 0.9931], ["O", 0.2018, 0.4896, 0.2493], ["O", 0.6643, 0.0571, 0.0848], ["O", 0.2553, 0.2006, 0.4884], ["O", 0.4221, 0.4502, 0.1599], ["O", 0.0767, 0.4881, 0.8059], ["Zr", 0.4652, 0.3817, 0.3189], ["Zr", 0.0322, 0.5628, 0.1818], ["O", 0.8979, 0.8566, 0.9753], ["N", 0.3278, 0.4661, 0.4433], ["O", 0.4089, 0.7224, 0.4705], ["N", 0.3406, 0.3741, 0.9367], ["Zr", 0.4603, 0.9993, 0.0277], ["O", 0.7405, 0.9573, 0.3155], ["Zr", 0.7908, 0.7654, 0.3368], ["Zr", 0.2898, 0.7807, 0.613], ["Zr", 0.1273, 0.1218, 0.5744], ["Al", 0.0494, 0.1558, 0.8174], ["N", 0.4215, 0.8368, 0.7373], ["O", 0.61, 0.7589, 0.3743], ["O", 0.029, 0.3916, 0.1078], ["O", 0.197, 0.9235, 0.6712], ["Al", 0.9078, 0.5481, 0.4408], ["O", 0.3727, 0.7051, 0.2274], ["O", 0.0236, 0.4638, 0.3542], ["Zr", 0.248, 0.1137, 0.2219], ["Zr", 0.1203, 0.8754, 0.3014], ["O", 0.5779, 0.2969, 0.9844]]}, "structure_after_r2scan": {"lattice_angstrom": [[11.47, 0.052, -0.3], [0.052, 10.996, -0.024], [-0.3, -0.024, 11.402]], "sites_fractional": [["Al", 0.0141, 0.9533, 0.0198], ["N", 0.8211, 0.1715, 0.4438], ["N", 0.9199, 0.6069, 0.0168], ["Zr", 0.5064, 0.463, 0.995], ["O", 0.8638, 0.2452, 0.1986], ["N", 0.9594, 0.7197, 0.7645], ["O", 0.2821, 0.9335, 0.2822], ["O", 0.6622, 0.708, 0.6663], ["O", 0.02, 0.2638, 0.9257], ["O", 0.4084, 0.1007, 0.675], ["Zr", 0.8846, 0.0011, 0.4115], ["O", 0.8757, 0.6017, 0.2828], ["O", 0.2077, 0.6545, 0.7052], ["N", 0.7335, 0.2823, 0.6414], ["O", 0.0513, 0.287, 0.5114], ["Al", 0.4806, 0.1065, 0.5397], ["Zr", 0.7326, 0.6426, 0.024], ["O", 0.2986, 0.3895, 0.6981], ["Al", 0.6692, 0.9266, 0.1789], ["Zr", 0.2486, 0.39, 0.0979], ["O", 0.4575, 0.9999, 0.4294], ["Al", 0.9741, 0.7349, 0.9233], ["Zr", 0.191, 0.3481, 0.3997], ["Zr", 0.5396, 0.6918, 0.7961], ["Zr", 0.2457, 0.7242, 0.0794], ["O", 0.501, 0.2558, 0.4859], ["O", 0.1108, 0.8132, 0.9697], ["O", 0.749, 0.1521, 0.8367], ["Zr", 0.2681, 0.6319, 0.3511], ["Zr", 0.7577, 0.9911, 0.925], ["O", 0.4167, 0.6022, 0.8945], ["O", 0.5682, 0.0044, 0.8788], ["O", 0.5207, 0.8952, 0.1705], ["Zr", 0.2299, 0.9431, 0.8488], ["Zr", 0.261, 0.5122, 0.8427], ["O", 0.9394, 0.8386, 0.3288], ["Zr", 0.9514, 0.4367, 0.9323], ["O", 0.1885, 0.1711, 0.751], ["N", 0.2058, 0.5615, 0.0126], ["N", 0.83, 0.411, 0.4582], ["Zr", 0.4387, 0.4149, 0.591], ["Al", 0.0544, 0.6068, 0.7044], ["O", 0.3996, 0.1056, 0.1342], ["O", 0.0894, 0.2326, 0.2818], ["Al", 0.5096, 0.9851, 0.7328], ["Zr", 0.3578, 0.2402, 0.7983], ["Zr", 0.7873, 0.0877, 0.6574], ["Zr", 0.9107, 0.3517, 0.6302], ["O", 0.6369, 0.5238, 0.8792], ["Zr", 0.4491, 0.8573, 0.329], ["N", 0.9612, 0.1672, 0.6822], ["O", 0.3175, 0.2778, 0.2824], ["Zr", 0.8263, 0.7833, 0.6578], ["Zr", 0.5801, 0.647, 0.5106], ["Zr", 0.012, 0.1993, 0.1021], ["O", 0.3428, 0.0732, 0.8959], ["Zr", 0.6933, 0.3321, 0.8206], ["O", 0.1926, 0.2139, 0.0794], ["O", 0.0683, 0.0167, 0.4373], ["O", 0.4717, 0.5839, 0.6488], ["O", 0.5154, 0.3236, 0.748], ["O", 0.9918, 0.5329, 0.5827], ["N", 0.8511, 0.934, 0.5604], ["O", 0.6187, 0.2927, 0.2611], ["O", 0.0806, 0.0244, 0.8941], ["N", 0.1299, 0.7139, 0.216], ["O", 0.8481, 0.427, 0.7807], ["N", 0.0851, 0.0109, 0.1617], ["O", 0.7999, 0.3507, 0.9929], ["O", 0.8973, 0.0779, 0.0194], ["O", 0.6512, 0.7685, 0.9189], ["Zr", 0.6879, 0.3045, 0.4697], ["N", 0.572, 0.4737, 0.4538], ["O", 0.6296, 0.5383, 0.1089], ["Zr", 0.703, 0.2475, 0.1127], ["Zr", 0.931, 0.2901, 0.3631], ["O", 0.6058, 0.0396, 0.6228], ["O", 0.7794, 0.9268, 0.7655], ["O", 0.8093, 0.6721, 0.4911], ["O", 0.7334, 0.7827, 0.1478], ["O", 0.1882, 0.7626, 0.4512], ["O", 0.3364, 0.861, 0.986], ["O", 0.2003, 0.4866, 0.2482], ["O", 0.6678, 0.0552, 0.0857], ["O", 0.2545, 0.1978, 0.4948], ["O", 0.4204, 0.4444, 0.1545], ["O", 0.0789, 0.4848, 0.8072], ["Zr", 0.4671, 0.3792, 0.3152], ["Zr", 0.0252, 0.5609, 0.1905], ["O", 0.8916, 0.8594, 0.9751], ["N", 0.329, 0.4677, 0.4421], ["O", 0.4095, 0.7308, 0.4677], ["N", 0.337, 0.3663, 0.936], ["Zr", 0.4605, 0.994, 0.0201], ["O", 0.7371, 0.9461, 0.314], ["Zr", 0.7829, 0.7523, 0.3256], ["Zr", 0.2927, 0.7801, 0.6123], ["Zr", 0.1286, 0.1214, 0.578], ["Al", 0.0514, 0.1626, 0.8175], ["N", 0.4311, 0.8361, 0.7278], ["O", 0.6069, 0.7541, 0.3691], ["O", 0.039, 0.3978, 0.1017], ["O", 0.1993, 0.9274, 0.6697], ["Al", 0.9123, 0.5496, 0.4427], ["O", 0.3662, 0.7035, 0.2295], ["O", 0.0303, 0.468, 0.3621], ["Zr", 0.2528, 0.1106, 0.218], ["Zr", 0.1098, 0.8805, 0.3048], ["O", 0.5835, 0.2954, 0.9819]]}, "run_times": ["r²SCAN and HSE06 on the channel's crystal in our DFT code (8 atoms): 44 s on 16 vCPUs (Intel Xeon).", "melt, quench and vibrations of the glass with PET-MAD, 6 runs (109 atoms): 1,829 to 2,073 s each on 4 vCPUs (AMD EPYC).", "r²SCAN relaxation of the glass in our DFT code, 6 runs (109 atoms): 206 to 485 s each on 16 vCPUs (AMD EPYC, Intel Xeon).", "levels of the glass in our DFT code, once with HSE06 and twice with dielectric-dependent PBE0, 6 runs (109 atoms): 236 to 750 s each on 16 vCPUs (AMD EPYC, Intel Xeon).", "melt and quench of the insulator on the channel with PET-MAD, 10 runs (239 atoms): 1,208 to 2,000 s each on 16 vCPUs (AMD EPYC).", "r²SCAN relaxation of the stack in our DFT code, 10 runs (239 atoms): 218 to 669 s each on 16 vCPUs (AMD EPYC, Intel Xeon)."]}